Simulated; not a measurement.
{"formula": "Np2H2I3Cl", "space_group": "P3m1", "property": "electric field gradients and quadrupole couplings", "method": {"name": "r²SCAN+rVV10", "program": "dft", "known_error": "In our tests on 74 crystals, none a known magnet or with a U, 83 quadrupole couplings lay typically 10% from the measured ones, but small ones can be far off, and in four salts with nearly degenerate d orbitals Fe's Mössbauer splittings were mostly 1.6 to 3 times too large."}, "notes": ["The gradients are for atoms at rest. Vzz is the tensor's principal value of largest size. A coupling is the size of eQVzz/h, for the isotope's tabulated quadrupole moment Q (Stone, IAEA, INDC(NDS)-0833, 2021). A site's number counts its element's sites in the structure's order.", "Spin–orbit coupling is left out, which can move the gradients at and beside Np and I. In our tests it moved some heavy elements' by next to nothing, and Bi's in Bi₂Se₃ by over half.", "The gradients are those of the magnetic state, whose order, uneven filling of the orbitals or slight distortion can give a site a gradient or an asymmetry that the structure's symmetry forbids. Where it makes a site's atoms differ, the largest is given. An NQR line leaves out the hyperfine field of that order, which would split it.", "Our tests had no ²H.", "The remaining notes are on the crystal's structure and ground state.", "A partly filled 5f shell has several states in r²SCAN, and a calculation can end in one that is up to 0.1 eV per atom above the lowest, with another gap and another ranking of the magnetic orders.", "The ground state's moments on neptunium are the spins alone, without the orbital moments that spin–orbit coupling brings. The real moments on neptunium, and their order, may be quite different, or they may vanish.", "r²SCAN puts the filled 5f levels of neptunium too high and the empty ones too low, so the real gap may be much wider than r²SCAN's, as it was by 1.5 to 2 eV in our tests of three dioxides.", "With spin–orbit coupling a gap in r²SCAN+rVV10 is usually too narrow, so it needn't be nearer the real one than the gap without.", "r²SCAN+rVV10 can choose the wrong magnetic order, or give one to a crystal that really has none."], "caution": "The crystal's structure or ground state is in some doubt; see the notes after the results.", "values": {"sites": {"Np1": {"Vzz_1e21_V_per_m2": null}, "Np2": {"Vzz_1e21_V_per_m2": null}, "H1": {"Vzz_1e21_V_per_m2": -0.41, "asymmetry": 0.0, "isotope": "2H", "quadrupole_coupling_size_MHz": 0.028, "highest_NQR_line_MHz": 0.021}, "H2": {"Vzz_1e21_V_per_m2": -0.42, "asymmetry": 0.0, "isotope": "2H", "quadrupole_coupling_size_MHz": 0.029, "highest_NQR_line_MHz": 0.022}, "I1": {"Vzz_1e21_V_per_m2": 8.79, "asymmetry": 0.0, "isotope": "127I", "quadrupole_coupling_size_MHz": 146, "highest_NQR_line_MHz": 43.9}, "I2": {"Vzz_1e21_V_per_m2": 10.4, "asymmetry": 0.0, "isotope": "127I", "quadrupole_coupling_size_MHz": 173, "highest_NQR_line_MHz": 51.8}, "I3": {"Vzz_1e21_V_per_m2": 7.12, "asymmetry": 0.0, "isotope": "127I", "quadrupole_coupling_size_MHz": 118, "highest_NQR_line_MHz": 35.5}, "Cl": {"Vzz_1e21_V_per_m2": 0.027, "asymmetry": 0.0, "Vzz_axis": "along c", "isotope": "35Cl", "quadrupole_coupling_size_MHz": 0.052, "highest_NQR_line_MHz": 0.026}}}, "structure": {"cell": {"a": 4.05, "c": 14.833}, "sites": [["Np", "1a", 0, 0, 0], ["Np", "1a", 0, 0, 0.4728], ["H", "1b", "1/3", "2/3", 0.4775], ["H", "1c", "2/3", "1/3", 1.0016], ["I", "1b", "1/3", "2/3", 0.1466], ["I", "1b", "1/3", "2/3", 0.853], ["I", "1c", "2/3", "1/3", 0.6208], ["Cl", "1c", "2/3", "1/3", 0.3592]], "relaxed_in": "r²SCAN+rVV10", "starting_structure": "a calculated one from the Open Quantum Materials Database"}, "ground_state": {"method": "r²SCAN+rVV10", "program": "dft", "energy_above_hull_meV_per_atom": 5, "magnetic_order": "ferromagnetic", "kind_of_order_is_decided_in_this_method": false}, "notes_on_the_results": {"notes": ["In 10²¹ V/m², Vzz comes out as +12.7 (asymmetry 0.00) at Np1 and +22.5 (asymmetry 0.00) at Np2. That isn't given as a value, since the f shell may be partly filled, and this calculation can't be relied on for which of its orbitals are filled.", "By Löwdin's projections, Cl's p orbital along the axis of Vzz holds 1.79 electrons, and the two across it 1.78 each on average. These counts move charge from anions to cations, so they compare only between sites with like neighbours, and to about 0.03 electron. In our tests an imbalance of under 0.2 electron followed the gradient poorly.", "The remaining notes are on the crystal's structure and ground state.", "The magnetic order is undecided, since the runs disagree on how the lowest states rank.", "The magnetic order is in doubt, since the runs that ranked the orders may have filled the orbitals differently.", "An earlier run with moments ended about 74 meV per atom below the ground state that is given, in a state of the electrons that the final runs didn't find again. So the crystal's energy is probably too high by about that, and the differences between its magnetic orders are in doubt."]}, "run_times": {"this_property": ["r²SCAN+rVV10 single point with electric field gradients (8 atoms, 225 k-points, spin-polarised): 3.4 min on 4 vCPUs (Intel Xeon).", "r²SCAN+rVV10 single point (8 atoms, 225 k-points, spin-polarised): 4.0 min on 4 vCPUs (Intel Xeon).", "Together these used 30 vCPU-minutes."]}}